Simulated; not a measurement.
{"formula": "RbBeCl3", "space_group": "Cmc2_1", "property": "spin–orbit splittings at the band edges", "method": {"name": "r²SCAN with spin–orbit coupling", "program": "dft", "known_error": "In our tests on 11 semiconductors with no atom heavier than tellurium, r²SCAN's split-off energies were typically 5% under the measured ones (in Carrier and Wei, arXiv:cond-mat/0403409), while its gaps are usually too narrow, and its spin splittings have had only one test against measurement (Sakano et al., arXiv:1205.3005)."}, "notes": ["The bands, and so the gap, were made self-consistent with spin–orbit coupling, with no atom moved.", "Coordinates of k are in the reciprocal axes of the conventional cell.", "The remaining notes are on the crystal's structure and ground state.", "The gap of a halide in r²SCAN+rVV10 is typically 25 to 35% too narrow, by our tests."], "caution": "The crystal's structure or ground state is in some doubt; see the notes after the results.", "structure": {"cell": {"a": 6.861, "b": 12.786, "c": 5.731}, "sites": [["Rb", "4a", 0, 0.1321, 0], ["Be", "4a", 0, 0.4259, 0.0963], ["Cl", "4a", 0, 0.4238, 0.4668], ["Cl", "8b", 0.2471, 0.3573, 0.0033]], "relaxed_in": "r²SCAN+rVV10", "starting_structure": "a calculated one from the Alexandria database"}, "values": {"r²SCAN_gap_without_the_coupling_eV": 6.27, "r²SCAN_gap_with_the_coupling_eV": 6.27, "valence_top_at": "near k = (0, 1, 0.44)", "conduction_bottom_at": "Γ", "valence_spin_splitting_meV": 0, "conduction_spin_splitting_meV": 0, "conduction_spin_splitting_coefficient_α_eV_Å": "under 0.05"}, "ground_state": {"method": "r²SCAN+rVV10", "program": "dft", "energy_above_hull_meV_per_atom": 11, "magnetic_order": "none"}, "notes_on_the_results": {"notes": ["Without the coupling, neither edge is a threefold level that lies clear of the other bands, so no split-off energy is given.", "Spins at the valence edge: the band's two branches lie within 1 meV of each other. The edge lies 0.069 Å⁻¹ from the zone-boundary point k = (0, 1, 0.5), where time reversal makes them meet, and 14 meV higher than the band there. That is more than the splitting, so the edge has been moved by something else, and no linear coefficient describes it.", "Spins at the conduction edge: the band's two branches lie within 1 meV of each other. Near Γ they have no splitting that is linear in k, or one with a coefficient under 0.05 eV Å. The fit gives about 0.005, which is too small to be resolved here.", "The remaining notes are on the crystal's structure and ground state.", "The crystal lies 11 meV per atom above another structure of this formula, one from OQMD in space group C2/m."]}, "run_times": {"this_property": ["r²SCAN single point, 2 runs (10 atoms): 8 s (48 k-points) and 21 s (160 k-points) on 4 vCPUs (Intel Xeon).", "r²SCAN single point with band energies, 3 runs (10 atoms, 48 k-points): from 10 s (bands at 9 k-points) to 26 s (bands at 58 k-points) on 4 vCPUs (Intel Xeon), summing to 46 s.", "r²SCAN+SOC single point with band energies (10 atoms, 48 k-points, with a search for the band edges over many further k-points): 36 s on 16 vCPUs (Intel Xeon).", "Together these used 15 vCPU-minutes."]}}